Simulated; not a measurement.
{"formula": "Cs5AgI4", "space_group": "I4/mmm", "property": "relaxed structure and formation energy", "method": {"name": "r²SCAN+rVV10", "program": "our DFT code"}, "notes": ["A learned potential took the relaxation's first steps, and DFT finished it. No distortion of lower symmetry was looked for, except any that an order of spins or orbitals brings, so the crystal may be unstable against one.", "The values with spin–orbit coupling rest on a further run, with no atom moved. All the others leave it out. In our tests on six compounds, our DFT code and VASP differed by 0.01 eV per atom on average in the coupling's effect on the formation energy.", "The hull is built from a list of measured and predicted phases of these elements, in the same method. Most of those were relaxed by a learned potential and then loosely by DFT, which in a few left the potential's cell as it was.", "In our tests the cohesive energies of 22 transition metals missed by 0.4 eV per atom on average, and a compound carries its elements' errors in proportion.", "A label such as Cs1 counts that element's sites, in the structure's order.", "The formation energy is relative to bcc Cs, fcc Ag and solid I₂.", "Our list of phases has no other structure of this formula, so none was compared.", "r²SCAN+rVV10 puts Cu's and Ag's filled d levels too high, so such a compound's gap is typically 1 to 2 eV too narrow, and can close."], "structure": {"cell": {"a": 5.408, "c": 38.193}, "sites": [["Cs", "2a", 0, 0, 0], ["Cs", "4e", 0, 0, 0.2001], ["Cs", "4e", 0, 0, 0.4013], ["Ag", "2b", 0, 0, 0.5], ["I", "4e", 0, 0, 0.0999], ["I", "4e", 0, 0, 0.3007]], "relaxed_in": "r²SCAN+rVV10", "before_relaxation": {"source": "a calculated one from the Alexandria database", "space_group": "I4/mmm", "cell": {"a": 5.54, "c": 39.176}, "sites": [["Cs", "2a", 0, 0, 0], ["Cs", "4e", 0, 0, 0.2], ["Cs", "4e", 0, 0, 0.4003], ["Ag", "2b", 0, 0, 0.5], ["I", "4e", 0, 0, 0.0999], ["I", "4e", 0, 0, 0.3001]]}}, "values": {"formation_energy_eV_per_atom": -1.359, "energy_above_hull_meV_per_atom": 83, "cohesive_energy_eV_per_atom": 2.65, "band_gap_eV": 1.88, "gap_is_direct": true, "least_direct_gap_eV": 1.88, "density_g_per_cm3": 3.81, "volume_Å3_per_atom": 55.84, "magnetic_order": "none", "formation_energy_with_spin_orbit_eV_per_atom": -1.348, "band_gap_with_spin_orbit_eV": 1.88, "least_direct_gap_with_spin_orbit_eV": 1.88, "dimensions_of_bonding": 3, "is_polar": false, "nearest_neighbours_Å": {"Cs–Ag": 3.77, "Cs–I": 3.82}, "neighbours": {"Cs1": "2 I at 3.82 Å and 4 Ag at 3.82 Å", "Cs2": "6 I (4 at 3.82, 1 at 3.83 and 1 at 3.84 Å) [CsI₆ octahedron]", "Cs3": "1 Ag at 3.77 Å and 5 I (4 at 3.82 and 1 at 3.84 Å)", "Ag": "6 Cs (2 at 3.77 and 4 at 3.82 Å) [octahedron]", "I1": "6 Cs (5 at 3.82 and 1 at 3.83 Å)", "I2": "6 Cs (4 at 3.82 and 2 at 3.84 Å)"}, "lowest_mixture_of_other_formulas": [{"formula": "CsI", "space_group": "Pm-3m", "share_of_atoms": 0.8, "formation_energy_eV_per_atom": -1.802, "structure_is_from": "the Materials Project"}, {"formula": "Ag", "share_of_atoms": 0.1}, {"formula": "Cs", "share_of_atoms": 0.1}], "energy_above_that_mixture_meV_per_atom": 83}, "notes_on_the_results": {"notes": ["The relaxed crystal is itself among the listed phases, one from Alexandria.", "No moments survive from a start with parallel spins.", "The band gap is direct, at the zone-boundary point k = (0.5, 0, 0.5). Here k is in the reciprocal axes of the conventional cell."], "on_the_method": {"known_error": "On compounds with a large volume per atom in our tests, it missed measured formation enthalpies by 0.06 eV per atom and volumes by 1.7% on average. Its competing phases and elements may have used any of our builds. Put on one zero, their energies agreed within 0.13 meV per atom in nine of ten, but about one magnetic run in fifty ended in another state."}}, "run_times": {"relaxation_and_ground_state": ["The learned potential PET-MAD, first guess at the structure, which DFT may not use (10 atoms): 14 s on 4 vCPUs (AMD EPYC).", "Our DFT code, r²SCAN+rVV10 single point, 2 runs (10 atoms, 25 k-points): 19 s and 24 s (spin-polarised) on 4 vCPUs (Intel Xeon).", "Our DFT code, r²SCAN+rVV10 relaxation (10 atoms, 25 k-points, 5 steps): 23 s on 4 vCPUs (Intel Xeon).", "Our DFT code, r²SCAN+rVV10 relaxation (10 atoms, 81 k-points, 2 steps): 10 s on 16 vCPUs (Intel Xeon).", "Our DFT code, r²SCAN+rVV10 single point with band energies (10 atoms, 25 k-points, bands at 30 k-points): 9 s on 16 vCPUs (Intel Xeon).", "Our DFT code, r²SCAN+rVV10 single point with band energies (10 atoms, 25 k-points, bands at 13 k-points): 33 s on 4 vCPUs (Intel Xeon).", "Our DFT code, r²SCAN+rVV10+SOC single point with band energies (10 atoms, 25 k-points, bands at 7 k-points): 21 s on 16 vCPUs (Intel Xeon).", "Together these used 18 vCPU-minutes."]}}